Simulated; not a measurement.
{"formula": "CeNi9Si2", "space_group": "I4_1/amd", "property": "orbital make-up of the electronic states", "method": {"name": "r²SCAN, with Löwdin's projections of the states", "program": "our DFT code", "known_error": "In our tests on 61 crystals, our DFT code and VASP agreed within 0.05 eV on a centre and 1 point on a share nine times in ten, but another choice of orbitals often changes a share by 10 to 60% of itself, and typically moves a centre by 0.1 eV, or by 0.3 for an early metal's d and 0.7 for a metal's p."}, "notes": ["Our DFT code projects the states on free atoms' orbitals, made orthogonal by Löwdin's method, and our own script averages over energy, so counts and shares are approximate.", "A shell's centre is the mean energy of the middle 80% of its filled states, over all its element's atoms, and its marks are the means around their 10% and 90% points. Its count includes its share of the bonds, so a formally empty shell has one too.", "Energies are from the Fermi level, and states are counted down to −12 eV, or −17 for Ce 5d and Si 3p. A shell may have gaps between its marks, so its centre is a mean and needn't be a level. Weight in a distant band can pull a mark far out, and the centre too.", "Densities of states are of both spins, and are converged to about 5%, except beside narrow peaks and in dips. Those at the Fermi level are averaged over about 0.1 eV, so beside a steep edge they take in its tail.", "The rest of the states lies in shells that aren't named, such as most elements' outer s, or in no orbital, as between the atoms. Most metals' empty p shells aren't projected on, so their neighbours' counts and shares take in part of that weight.", "The d shell of Ce is wide enough to take in part of the neighbours' states, so its weight in the filled states and at the Fermi level can be too high.", "These states are calculated without spin–orbit coupling, which would split Ce 4f.", "The remaining notes are on the crystal's structure and ground state.", "r²SCAN leaves the 4f electron of trivalent Ce at the Fermi level, which can make an insulator a metal. A partly filled 4f shell has several states in r²SCAN, and a calculation can end in one that is up to 0.1 eV per atom above the lowest."], "values": {"filled_shells": {"Ce 5d": {"electrons_per_atom": 2.7, "centre_eV": -3.02, "lower_mark_eV": -6.2, "upper_mark_eV": -0.8}, "Ce 4f": {"electrons_per_atom": 1.0, "centre_eV": -1.13, "lower_mark_eV": -3.0, "upper_mark_eV": -0.2}, "Ni 3d": {"electrons_per_atom": 8.9, "centre_eV": -2.11, "lower_mark_eV": -4.0, "upper_mark_eV": -0.6}, "Si 3p": {"electrons_per_atom": 3.1, "centre_eV": -4.87, "lower_mark_eV": -6.9, "upper_mark_eV": -1.9}}, "states_at_the_fermi_level_per_eV_per_atom": 0.56, "mean_states_per_eV_per_atom_in_ranges_from_the_fermi_level": {"−1.5 to 0 eV": 1.73, "−0.3 to 0 eV": 0.73, "0 to 0.3 eV": 0.78, "0 to 1.5 eV": 1.26}, "shares_at_the_fermi_level_percent": {"Ni 3d": 62, "Ce 4f": 15, "Si 3p": 6, "Ce 5d": 5, "the rest": 11}, "states_at_the_fermi_level_per_eV_per_atom_of_its_element": {"Ce 5d": 0.37, "Ce 4f": 1.03, "Ni 3d": 0.46, "Si 3p": 0.2}}, "structure": {"origin_choice": 2, "cell": {"a": 9.702, "c": 6.128}, "sites": [["Ce", "4a", 0, 0.75, 0.125], ["Ni", "4b", 0, 0.25, 0.375], ["Ni", "32i", 0.1243, 0.0472, 0.1867], ["Si", "8d", 0, 0, 0.5]], "relaxed_in": "r²SCAN", "starting_structure": "a calculated one from the Materials Project"}, "ground_state": {"method": "r²SCAN", "program": "our DFT code", "energy_above_hull_meV_per_atom": 0, "magnetic_order": "none"}, "notes_on_the_results": {"notes": ["Within 1.5 eV of the Fermi level the density of states, per eV and atom and averaged over about 0.1 eV, is highest (4.07) at +0.50 eV. It stays above half of that from +0.38 to +0.62 eV. Within 1.5 eV of the Fermi level it is lowest (0.47) at the upper end of that range."]}, "run_times": {"this_property": ["Our DFT code, r²SCAN single point with density of states (24 atoms, 7×7×7 k-mesh, 13×13×13 k-mesh for the density of states): 92 s on 16 vCPUs (AMD EPYC)."]}}